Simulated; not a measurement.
{"formula": "Ca2Pd2Sn3", "space_group": "C2/m", "property": "Bader charges", "method": {"name": "r²SCAN, with Bader's analysis of the density", "program": "our DFT code", "known_error": "In our tests on over 100 crystals, our DFT code's and VASP's mean charges of an element differed by 0.01 e in the median, and by about 0.3 e at most, in perchlorates, where our DFT code's match a calculation with all the electrons."}, "notes": ["Sites are numbered by element in the order of the structure's list, and are given only where an element's atoms differ by 0.05 e or more.", "A Bader charge is not an oxidation state: in a salt it's usually smaller, and in an alloy it also counts how the atoms share the space.", "Our own script averages the atoms' charges, and gives any maximum of the density on a bond between two like atoms of a non-metal or metalloid to those atoms.", "Electrons between the atoms, as in an electride, count as an atom's unless the density has a maximum there.", "The values leave out spin–orbit coupling."], "structure": {"cell": {"a": 10.981, "b": 4.397, "c": 7.445, "beta": 115.55}, "sites": [["Ca", "4i", 0.3518, 0, 0.2106], ["Pd", "4i", 0.3678, 0, 0.7791], ["Sn", "2a", 0, 0, 0], ["Sn", "4i", 0.1249, 0, 0.4541]], "relaxed_in": "r²SCAN", "starting_structure": "a calculated one from the Alexandria database"}, "values": {"mean_charges_e": {"Ca": 1.38, "Pd": -1.03, "Sn": -0.23}, "charges_of_unlike_sites_e": {"Sn1": -0.35, "Sn2": -0.18}, "mean_basin_volumes_Å3": {"Ca": 14.9, "Pd": 24.8, "Sn": 27.6}}, "ground_state": {"method": "r²SCAN", "program": "our DFT code", "energy_above_hull_meV_per_atom": 71, "magnetic_order": "none"}, "run_times": {"this_property": ["Our DFT code, r²SCAN single point with Bader charges (7 atoms, 525 k-points): 36 s on 4 vCPUs (AMD EPYC)."]}}